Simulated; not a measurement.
{"formula": "ZrGeTe3Se", "space_group": "Cmc2_1", "property": "relaxed structure and formation energy", "method": {"name": "r²SCAN+rVV10", "program": "dft", "known_error": "On layered crystals in our tests, it missed measured formation enthalpies by 0.08 eV per atom and volumes by 1.9% on average. Its competing phases and elements may have used any of our builds. Put on one zero, their energies agreed within 0.13 meV per atom in nine of ten, but about one magnetic run in fifty ended in another state."}, "notes": ["A learned potential took the relaxation's first steps, and DFT finished it. No distortion of lower symmetry was looked for, except any that an order of spins or orbitals brings, so the crystal may be unstable against one.", "The values with spin–orbit coupling rest on a further run, with no atom moved. All the others leave it out.", "The hull is built from a list of measured and predicted phases of these elements, in the same method. Most of those were relaxed by a learned potential and then loosely by DFT, which in a few left the potential's cell as it was.", "In our tests the cohesive energies of 22 transition metals missed by 0.4 eV per atom on average, and a compound carries its elements' errors in proportion.", "A label such as Te1 counts that element's sites, in the structure's order.", "Our list of phases has no other structure of this formula, so none was compared.", "Without spin–orbit coupling, a narrow gap in r²SCAN+rVV10 of a compound of Sb, Te, Hg or Tl can be too wide as well as too narrow."], "caution": "Some of these results are doubtful; see the notes after them.", "values": {"formation_energy_eV_per_atom": -0.668, "energy_above_hull_meV_per_atom": 37, "cohesive_energy_eV_per_atom": 4.04, "band_gap_eV": 0.64, "gap_is_direct": false, "least_direct_gap_eV": 0.72, "density_g_per_cm3": 5.97, "volume_Å3_per_atom": 29.0, "magnetic_order": "none", "formation_energy_with_spin_orbit_eV_per_atom": -0.662, "band_gap_with_spin_orbit_eV": 0.56, "least_direct_gap_with_spin_orbit_eV": 0.63, "dimensions_of_bonding": 2, "is_polar": true, "nearest_neighbours_Å": {"Te–Se": 2.55, "Ge–Te": 2.67, "Zr–Se": 2.76}, "neighbours": {"Zr": "2 Se at 2.76 Å, 1 Ge at 2.85 Å and 5 Te (4 at 2.98 and 1 at 3.07 Å)", "Ge": "5 Te (2 at 2.67, 1 at 2.69 and 2 at 3.43 Å) and 1 Zr at 2.85 Å [2 more Te at 3.57 Å]", "Te1": "2 Ge at 2.67 Å (95° apart) and 1 Zr at 3.07 Å", "Te2": "1 Ge at 2.69 Å and 2 Zr at 2.98 Å", "Te3": "1 Se at 2.55 Å, 2 Zr at 2.98 Å and 2 Ge at 3.43 Å", "Se": "1 Te at 2.55 Å and 2 Zr at 2.76 Å"}, "shortest_distances_of_other_pairs_Å": {"Zr–Zr": 3.95, "Ge–Ge": 3.95}, "lowest_mixture_of_other_formulas": [{"formula": "ZrGeTe4", "space_group": "Cmc2_1", "share_of_atoms": 0.5, "formation_energy_eV_per_atom": -0.602, "structure_is_from": "the Materials Project"}, {"formula": "ZrSe2", "space_group": "P-3m1", "share_of_atoms": 0.25, "formation_energy_eV_per_atom": -1.57, "structure_is_from": "the Materials Project"}, {"formula": "GeTe", "space_group": "R-3m", "share_of_atoms": 0.167, "formation_energy_eV_per_atom": -0.069, "structure_is_from": "Alexandria"}, {"formula": "Te", "share_of_atoms": 0.083}], "energy_above_that_mixture_meV_per_atom": 37}, "structure": {"cell": {"a": 3.947, "b": 16.001, "c": 11.022}, "sites": [["Zr", "4a", 0, 0.1534, 0], ["Ge", "4a", 0, 0.2734, 0.1912], ["Te", "4a", 0, 0.1165, 0.7265], ["Te", "4a", 0, 0.2179, 0.4217], ["Te", "4a", 0, 0.4021, 0.6856], ["Se", "4a", 0, 0.4663, 0.4735]], "relaxed_in": "r²SCAN+rVV10", "before_relaxation": {"source": "a calculated one from the Open Quantum Materials Database", "space_group": "Cmc2_1", "cell": {"a": 3.966, "b": 16.534, "c": 11.077}, "sites": [["Zr", "4a", 0, 0.1534, 0], ["Ge", "4a", 0, 0.2715, 0.1908], ["Te", "4a", 0, 0.1194, 0.7261], ["Te", "4a", 0, 0.2204, 0.4252], ["Te", "4a", 0, 0.4011, 0.686], ["Se", "4a", 0, 0.463, 0.4717]]}}, "notes_on_the_results": {"notes": ["With a gap as narrow as this crystal's, r²SCAN+rVV10 can put the wrong valley lowest, as it does in Ge.", "The strongest bonds, judged by their lengths, form layers, and the shortest contact between those is Te–Se at 3.81 Å.", "The formation energy is relative to ω-Zr (lower in r²SCAN+rVV10 than its usual form), diamond Ge, trigonal Te and trigonal Se.", "No moments survive from a start with parallel spins.", "The band gap is indirect, from the zone-boundary point k = (0, 1, 0) to Γ. The least direct gap lies at the zone-boundary point k = (0, 1, 0). Here k is in the reciprocal axes of the conventional cell."]}, "run_times": {"relaxation_and_ground_state": ["The learned potential PET-MAD, first guess at the structure, which DFT may not use (12 atoms): 9 s on 4 vCPUs (AMD EPYC).", "r²SCAN+rVV10 single point, 2 runs (12 atoms): 16 s (40 k-points) and 29 s (24 k-points, spin-polarised) on 4 vCPUs (AMD EPYC).", "r²SCAN+rVV10 single point (12 atoms, 160 k-points): 12 s on 16 vCPUs (AMD EPYC).", "r²SCAN+rVV10 relaxation, 2 runs (12 atoms): 12 s (120 k-points, 2 steps) and 30 s (81 k-points, 9 steps) on 16 vCPUs (AMD EPYC).", "r²SCAN+rVV10 single point with band energies (12 atoms, 80 k-points, bands at 99 k-points): 21 s on 16 vCPUs (AMD EPYC).", "r²SCAN+rVV10 single point with band energies (12 atoms, 80 k-points, bands at 8 k-points): 22 s on 4 vCPUs (AMD EPYC).", "r²SCAN+rVV10+SOC single point with band energies (12 atoms, 40 k-points, bands at 11 k-points): 22 s on 16 vCPUs (AMD EPYC).", "Together these used 31 vCPU-minutes."]}}